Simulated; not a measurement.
{"material": "amorphous SiO₂/largely crystalline HfO₂ with an oxide layer of 75% Sn and 25% Al", "family": "dipole layers between amorphous silica and largely crystalline hafnia", "design": {"dopant": "Sn", "codopant": "Al", "share": 25}, "added_cations_1e14_per_cm2": {"Al": 1.81, "Sn": 5.44}, "method": "Learned potentials made this structure. NEP89 quenched the two films, and PET-MAD relaxed them, and then, with every mass set to 25 u, melted the middle of the stack at 5000 K, held it at 3200 K for 4.5 ps, cooled it to 1400 K in 9 ps and then to 100 K, and relaxed it. r²SCAN at 500 eV (PAW, Γ point, dipole correction) then relaxed it for up to 12 steps, towards 0.12 eV/Å. Atoms tagged 0 stayed where the potentials put them, and those tagged 2 moved as one body. The undoped stacks' and crystalline oxides' values were calculated beforehand in the DFT code, with the same PAW files. A threshold shift is the vacuum step of a blank, which is the same stack with a layer of HfO₂, less this stack's.", "check_against_measurements": "This method missed its check: for six elements, differences between mean shifts were 0.32 V off, where 0.25 was allowed and predicting no change gives 0.44. That supports a large change's direction, and not its size. The other quantities are unchecked. Measured with Al alone, in other stacks: +40 mV for each 10¹⁴/cm² (Suarez-Segovia et al., IEEE Electron Device Letters), and +0.12 V for 0.56 nm of its oxide (Zheng et al., IEEE Transactions on Electron Devices, 2022). No measured shift was compared for Sn.", "limits": "There is no silicon channel, gate metal or fixed charge, and the layer was put at the interface by hand. The potentials have no explicit long-range electrostatics. PET-MAD's energies favour large dipoles more than r²SCAN's do, so it probably exaggerates differences between layers. The slab's free faces can set its gap. The melt's height is fixed by an assumed volume for each oxide, which the added thickness mostly repeats.", "note": "This is one small glass. Its step scatters from glass to glass by 0.6 to 1.2 V, depending on the layer, so only the mean of many is a prediction. A state's shares are as the DFT code divides it among the atoms, and another division would give other shares.", "zero_of_the_shifts": "The blank only adds HfO₂ to HfO₂, which should shift nothing, yet its vacuum step lies 0.26 ± 0.05 V from that of the stack with no layer, for an unknown cause. So the zero of these shifts is unsure by about that much, and those from the blank were mostly more negative than the measured ones.", "threshold_shift_of_all_cells_V": {"mean": 0.015, "standard_error": 0.067, "cells": 117, "mean_from_the_stack_with_no_layer": 0.282}, "r2SCAN": {"vacuum_step_hafnia_less_silica_eV": -2.373, "slab_gap_eV": 3.076, "highest_filled_state_shares": {"O": 0.95, "Si": 0.0, "Hf": 0.04, "Al": 0.0, "Sn": 0.0}, "lowest_empty_state_shares": {"O": 0.57, "Si": 0.03, "Hf": 0.08, "Al": 0.01, "Sn": 0.31}, "threshold_shift_V": 0.693, "largest_force_left_eV_per_angstrom": 0.202, "dopants": {"Al": {"effective_coordination_number": 3.95, "oxygen_bond_angstrom": 1.763, "share_of_its_oxygens_on_Si": 0.5, "share_of_its_oxygens_on_Hf": 0.5}, "Sn": {"effective_coordination_number": 4.86, "oxygen_bond_angstrom": 2.02, "share_of_its_oxygens_on_Si": 0.44, "share_of_its_oxygens_on_Hf": 0.48}}, "Si_O_Si_bridges": 40, "oxygens_on_one_Si": 17, "O_O_bonds": 0}, "structure_from_the_learned_potentials": {"cell_angstrom": [10.5, 10.5, 29.0], "elements": "O O Si O O Si O Si Si O O O Si O O O O O O O O O O Si O O O O O Si Si O Si Si O O O O Si O O O O Si Si O Si Si Si O O Si Si O Si O O O Si O O O Si O Si O O Si O O O Si O O Hf O O O Hf O Hf O O O O O O Hf O O Hf O O O O O Hf O Hf O Hf O Hf O Hf Hf O Hf Hf Hf O Hf O O Hf O O Hf O Hf O Hf O O O O O O O O Hf Hf O Hf O O O O Hf O Hf O O O O O Al O Sn Sn O O Al O O O O Sn Sn O O O O O Sn O Sn", "tags": "10111001000001111011110001100110010111100010001010000010110100100001101012122121121112211211112112221122221222212121212211221221111211122221121211111111111111111111111", "positions_angstrom": [[6.719, 7.379, 11.312], [4.267, 9.809, 8.737], [4.672, 1.383, 11.056], [8.868, 5.055, 12.809], [4.247, 0.236, 12.18], [1.011, 0.326, 6.69], [6.202, 9.382, 6.817], [7.294, 9.394, 16.725], [4.406, 6.244, 7.159], [1.91, 1.123, 5.588], [3.037, 5.492, 7.549], [6.726, 3.792, 5.129], [10.164, 8.204, 6.577], [1.138, 6.462, 9.922], [8.959, 2.613, 15.953], [3.002, 6.396, 14.441], [8.161, 2.624, 11.528], [7.624, 4.59, 7.547], [2.13, 9.609, 10.424], [4.171, 7.864, 11.999], [4.823, 2.719, 11.978], [3.456, 1.325, 9.966], [8.337, 10.475, 7.807], [10.288, 6.881, 9.119], [7.386, 8.302, 8.856], [1.904, 4.018, 9.308], [9.802, 3.066, 13.488], [5.408, 3.419, 7.411], [9.9, 5.67, 8.113], [0.171, 7.878, 13.831], [5.682, 7.71, 12.522], [10.489, 1.35, 7.395], [3.357, 1.663, 6.115], [1.642, 5.032, 10.562], [8.288, 2.269, 6.476], [0.489, 4.409, 11.523], [2.9, 5.233, 11.546], [4.416, 4.329, 13.937], [7.873, 8.044, 10.372], [9.252, 4.658, 5.625], [2.946, 2.609, 7.396], [0.332, 9.541, 5.964], [6.185, 9.261, 13.03], [2.288, 4.052, 7.725], [7.985, 3.82, 6.157], [8.599, 2.178, 9.111], [7.367, 2.389, 10.169], [4.647, 9.438, 7.196], [2.863, 10.43, 9.254], [0.233, 6.815, 5.942], [1.908, 10.267, 7.914], [6.268, 4.406, 8.4], [8.918, 1.454, 7.714], [4.84, 5.424, 5.793], [0.027, 4.724, 13.068], [10.433, 8.205, 8.191], [0.938, 8.937, 12.889], [6.555, 3.767, 9.827], [7.622, 9.087, 7.471], [8.335, 9.445, 11.067], [4.16, 0.255, 6.343], [5.475, 5.844, 8.367], [8.312, 3.54, 12.831], [4.175, 7.852, 6.949], [10.364, 5.351, 6.581], [8.543, 8.26, 6.418], [1.026, 4.237, 6.724], [5.326, 3.059, 13.499], [6.896, 3.454, 13.588], [4.233, 2.712, 5.199], [6.176, 1.256, 10.354], [5.255, 3.833, 5.814], [0.924, 6.372, 17.733], [6.717, 0.768, 23.81], [6.728, 2.751, 19.746], [6.72, 4.268, 23.82], [1.466, 0.766, 23.811], [0.333, 0.654, 20.242], [2.761, 9.509, 23.442], [6.401, 4.877, 16.048], [7.389, 6.112, 19.753], [9.487, 2.516, 22.051], [7.713, 3.169, 17.978], [1.445, 4.338, 14.027], [8.525, 10.378, 17.092], [9.158, 7.768, 23.863], [6.765, 6.015, 21.859], [4.339, 4.444, 18.385], [5.26, 4.102, 20.248], [6.762, 9.518, 21.853], [1.533, 5.846, 19.624], [2.691, 1.035, 19.37], [3.434, 6.302, 19.244], [3.45, 0.189, 16.626], [6.766, 2.525, 21.857], [8.452, 8.123, 19.482], [9.704, 7.66, 17.906], [1.514, 6.012, 21.859], [2.764, 2.512, 23.445], [6.718, 7.769, 23.812], [7.184, 9.719, 19.87], [8.053, 1.028, 19.532], [8.013, 9.515, 23.437], [4.234, 9.511, 22.051], [0.1, 0.766, 22.337], [8.014, 2.514, 23.441], [9.11, 8.25, 13.901], [8.014, 6.015, 23.444], [2.762, 6.01, 23.446], [0.099, 7.765, 22.338], [3.907, 7.762, 23.869], [1.436, 5.802, 15.73], [3.912, 4.26, 23.871], [0.314, 2.301, 18.048], [5.348, 7.762, 22.341], [0.626, 7.757, 20.02], [4.236, 6.013, 22.058], [9.025, 1.664, 17.763], [1.465, 7.762, 23.814], [0.102, 4.266, 22.341], [9.985, 5.25, 15.738], [1.569, 9.642, 19.653], [9.158, 0.763, 23.862], [9.485, 9.516, 22.046], [5.866, 7.908, 20.175], [3.906, 0.757, 23.864], [1.516, 2.522, 21.858], [0.579, 0.707, 15.258], [0.334, 4.307, 20.251], [5.066, 2.496, 18.224], [1.753, 9.859, 15.941], [5.353, 4.265, 22.345], [7.874, 4.308, 20.235], [1.278, 2.518, 19.707], [2.557, 3.965, 19.116], [4.238, 2.515, 22.058], [1.512, 9.513, 21.855], [9.161, 4.263, 23.865], [5.347, 0.763, 22.339], [5.583, 0.656, 20.164], [4.33, 0.599, 18.393], [1.469, 4.265, 23.819], [8.747, 5.88, 18.173], [9.486, 6.015, 22.055], [9.141, 7.054, 10.25], [0.796, 9.344, 17.768], [9.765, 1.719, 14.664], [4.623, 7.651, 16.53], [4.857, 6.002, 15.363], [4.708, 7.661, 18.498], [6.191, 9.544, 18.03], [8.522, 0.83, 13.828], [2.93, 5.063, 13.257], [3.381, 5.049, 16.628], [6.468, 9.922, 15.474], [8.086, 7.986, 16.703], [5.892, 5.921, 18.454], [8.286, 4.579, 16.554], [8.174, 9.682, 12.992], [0.439, 6.36, 13.395], [5.841, 6.765, 13.787], [3.5, 9.188, 19.035], [5.061, 1.822, 14.502], [0.841, 7.93, 15.387], [4.945, 10.404, 14.335], [3.145, 9.579, 14.257], [2.781, 9.214, 12.227]]}, "structure_after_r2SCAN": {"cell_angstrom": [10.5, 10.5, 29.0], "elements": "O O Si O O Si O Si Si O O O Si O O O O O O O O O O Si O O O O O Si Si O Si Si O O O O Si O O O O Si Si O Si Si Si O O Si Si O Si O O O Si O O O Si O Si O O Si O O O Si O O Hf O O O Hf O Hf O O O O O O Hf O O Hf O O O O O Hf O Hf O Hf O Hf O Hf Hf O Hf Hf Hf O Hf O O Hf O O Hf O Hf O Hf O O O O O O O O Hf Hf O Hf O O O O Hf O Hf O O O O O Al O Sn Sn O O Al O O O O Sn Sn O O O O O Sn O Sn", "tags": "10111001000001111011110001100110010111100010001010000010110100100001101012122121121112211211112112221122221222212121212211221221111211122221121211111111111111111111111", "positions_angstrom": [[6.712, 7.353, 11.273], [4.267, 9.809, 8.737], [4.691, 1.321, 11.012], [8.888, 5.035, 12.86], [4.296, 0.147, 12.077], [1.011, 0.326, 6.69], [6.202, 9.382, 6.817], [7.492, 9.296, 16.657], [4.406, 6.244, 7.159], [1.91, 1.123, 5.588], [3.037, 5.492, 7.549], [6.726, 3.792, 5.129], [10.164, 8.204, 6.577], [1.15, 6.467, 9.912], [9.028, 2.438, 15.844], [3.073, 6.324, 14.352], [8.16, 2.646, 11.505], [7.624, 4.59, 7.547], [2.127, 9.605, 10.394], [4.156, 7.735, 11.956], [4.866, 2.641, 11.96], [3.46, 1.339, 9.928], [8.337, 10.475, 7.807], [10.288, 6.881, 9.119], [7.386, 8.302, 8.856], [1.875, 4.001, 9.294], [9.862, 3.037, 13.425], [5.408, 3.419, 7.411], [9.9, 5.67, 8.113], [0.205, 7.863, 13.774], [5.664, 7.614, 12.479], [10.489, 1.35, 7.395], [3.357, 1.663, 6.115], [1.641, 5.026, 10.532], [8.288, 2.269, 6.476], [0.478, 4.444, 11.506], [2.928, 5.158, 11.492], [4.451, 4.2, 13.923], [7.87, 8.043, 10.365], [9.252, 4.658, 5.625], [2.946, 2.609, 7.396], [0.332, 9.541, 5.964], [6.111, 9.122, 13.15], [2.288, 4.052, 7.725], [7.985, 3.82, 6.157], [8.599, 2.178, 9.111], [7.362, 2.387, 10.152], [4.647, 9.438, 7.196], [2.863, 10.442, 9.239], [0.233, 6.815, 5.942], [1.908, 10.267, 7.914], [6.268, 4.406, 8.4], [8.918, 1.454, 7.714], [4.84, 5.424, 5.793], [0.054, 4.677, 13.07], [10.433, 8.205, 8.191], [1.019, 8.854, 12.822], [6.547, 3.766, 9.826], [7.622, 9.087, 7.471], [8.276, 9.431, 11.107], [4.16, 0.255, 6.343], [5.475, 5.844, 8.367], [8.337, 3.518, 12.821], [4.175, 7.852, 6.949], [10.364, 5.351, 6.581], [8.543, 8.26, 6.418], [1.026, 4.237, 6.724], [5.376, 2.935, 13.478], [6.943, 3.365, 13.611], [4.233, 2.712, 5.199], [6.197, 1.234, 10.303], [5.255, 3.833, 5.814], [1.023, 6.382, 17.598], [6.889, 0.792, 23.664], [6.911, 2.764, 19.613], [6.892, 4.292, 23.674], [1.638, 0.79, 23.665], [0.508, 0.678, 20.094], [2.933, 9.533, 23.296], [6.453, 4.78, 16.038], [7.538, 6.124, 19.623], [9.659, 2.54, 21.905], [7.929, 3.106, 17.877], [1.512, 4.267, 13.962], [8.799, 10.105, 17.244], [9.33, 7.792, 23.717], [6.937, 6.039, 21.713], [4.504, 4.452, 18.25], [5.431, 4.128, 20.106], [6.934, 9.542, 21.707], [1.686, 5.876, 19.475], [2.829, 1.063, 19.129], [3.579, 6.342, 19.09], [3.79, 0.043, 16.408], [6.938, 2.548, 21.711], [8.612, 8.103, 19.361], [9.813, 7.664, 17.734], [1.686, 6.036, 21.713], [2.936, 2.536, 23.298], [6.89, 7.793, 23.666], [7.375, 9.715, 19.727], [8.208, 1.04, 19.434], [8.185, 9.539, 23.291], [4.406, 9.535, 21.905], [0.272, 0.79, 22.191], [8.186, 2.538, 23.295], [9.146, 8.206, 13.863], [8.186, 6.039, 23.298], [2.934, 6.034, 23.3], [0.271, 7.789, 22.192], [4.079, 7.786, 23.723], [1.494, 5.768, 15.596], [4.084, 4.284, 23.725], [0.452, 2.335, 17.905], [5.52, 7.786, 22.195], [0.808, 7.783, 19.903], [4.408, 6.036, 21.912], [9.22, 1.565, 17.636], [1.637, 7.786, 23.668], [0.275, 4.289, 22.195], [10.066, 5.101, 15.665], [1.751, 9.655, 19.528], [9.33, 0.786, 23.716], [9.657, 9.54, 21.899], [6.018, 7.937, 20.039], [4.078, 0.781, 23.718], [1.688, 2.546, 21.712], [0.697, 0.663, 15.183], [0.491, 4.332, 20.106], [5.238, 2.503, 18.093], [1.858, 9.798, 15.823], [5.525, 4.288, 22.199], [8.033, 4.322, 20.098], [1.428, 2.558, 19.56], [2.724, 3.989, 19.002], [4.41, 2.539, 21.911], [1.684, 9.537, 21.709], [9.334, 4.287, 23.719], [5.52, 0.786, 22.193], [5.733, 0.648, 20.008], [4.516, 0.62, 18.289], [1.641, 4.289, 23.673], [8.88, 5.873, 18.04], [9.658, 6.039, 21.909], [9.152, 7.067, 10.256], [1.017, 9.356, 17.656], [9.874, 1.639, 14.519], [4.824, 7.658, 16.357], [4.937, 5.918, 15.262], [4.873, 7.683, 18.343], [6.342, 9.492, 17.9], [8.701, 0.756, 13.639], [3.008, 4.96, 13.189], [3.487, 5.044, 16.543], [6.804, 10.005, 15.397], [8.162, 7.841, 16.535], [6.038, 5.953, 18.333], [8.366, 4.507, 16.464], [8.082, 9.599, 13.03], [0.483, 6.302, 13.496], [5.9, 6.575, 13.665], [3.678, 9.212, 18.916], [5.141, 1.675, 14.447], [0.861, 7.944, 15.346], [4.965, 10.253, 14.626], [3.19, 9.472, 14.188], [2.868, 9.187, 12.145]]}, "run_times": ["melt and quench of 2 cells with the learned potential PET-MAD, 64 runs (167 atoms): 3,048 to 6,376 s each on 4 vCPUs (AMD EPYC, Intel Xeon).", "r²SCAN relaxation, 128 runs (167 atoms): 121 to 1,069 s each on 16 vCPUs (AMD EPYC, Intel Xeon).", "HSE06 single point, 2 runs (167 atoms): 649 to 962 s each on 16 vCPUs (Intel Xeon)."]}